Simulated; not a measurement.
{"formula": "SrCeO3", "space_group": "Pnma", "property": "Seebeck coefficient against doping and temperature", "of": {"carriers": "electrons"}, "method": {"name": "Boltzmann equation at a constant relaxation time, on HSE06's bands with spin–orbit coupling, as our own script fitted them to its levels and r²SCAN's", "program": "The DFT code and BoltzTraP2 26.3.1", "known_error": "In our only tests with gaps over 1 eV in r²SCAN, on three oxides and TiCoSb, whose gaps reach 2.2 eV, it fell short of all 14 measured coefficients, typically by a third."}, "notes": ["BoltzTraP2 interpolated the bands from 61 k-points that symmetry leaves distinct, and misses further points near the edges by about 1 meV.", "Each mass is that of one parabolic band with as many electrons and the same conductivity or Seebeck coefficient.", "The values without an axis are for grains of all orientations side by side.", "While one sign of carrier conducts, the coefficient depends on how the relaxation time changes with energy, and not on its length. The second set of values has scattering in proportion to the density of states, which in doped crystals missed measurements by more, nearly always falling short, and sometimes had the wrong sign.", "Doping only moves the Fermi level in the static crystal's bands, which is crude at 10²¹ per cm³. Phonon drag and polarons are left out, and whether the crystal can be so doped or so heated isn't calculated.", "The remaining notes are on the crystal's structure and ground state.", "The gap in r²SCAN is typically 20 to 30% too narrow, by our tests."], "caution": "Some of these results are doubtful; see the notes after them.", "values": {"net_doping_per_cm3": [1e+18, 1e+19, 1e+20, 1e+21], "seebeck_coefficient_microvolt_per_K": {"300 K": [-802, -604, -405, -207], "600 K": [-855, -657, -458, -259], "900 K": [-892, -694, -495, -297]}, "seebeck_coefficient_with_scattering_by_density_of_states_microvolt_per_K": {"300 K": [-753, -554, -357, -164], "600 K": [-826, -628, -429, -231], "900 K": [-869, -671, -472, -274]}, "seebeck_coefficient_by_axis_microvolt_per_K": {"a": {"300 K": [-805, -606, -408, -209], "600 K": [-856, -658, -460, -260], "900 K": [-892, -694, -496, -297]}, "b": {"300 K": [-798, -599, -401, -203], "600 K": [-854, -655, -457, -258], "900 K": [-890, -692, -493, -295]}, "c": {"300 K": [-804, -606, -407, -208], "600 K": [-856, -658, -459, -260], "900 K": [-893, -695, -496, -298]}}, "conductivity_over_relaxation_time_1e18_per_ohm_m_s": {"300 K": [0.0033, 0.033, 0.32, 3.0], "600 K": [0.0016, 0.016, 0.16, 1.5], "900 K": [0.00095, 0.0095, 0.095, 0.91]}, "conductivity_over_relaxation_time_by_axis_1e18_per_ohm_m_s": {"a": {"300 K": [0.0033, 0.033, 0.33, 3.1], "600 K": [0.0016, 0.016, 0.16, 1.5], "900 K": [0.00099, 0.0099, 0.099, 0.95]}, "b": {"300 K": [0.0033, 0.033, 0.33, 3.0], "600 K": [0.0016, 0.016, 0.16, 1.5], "900 K": [0.00094, 0.0094, 0.093, 0.9]}, "c": {"300 K": [0.0032, 0.032, 0.31, 3.0], "600 K": [0.0015, 0.015, 0.15, 1.4], "900 K": [0.00093, 0.0093, 0.093, 0.89]}}, "fermi_level_above_the_conduction_band_bottom_eV": {"300 K": [-0.19, -0.12, -0.06, 0.0], "600 K": [-0.44, -0.32, -0.2, -0.08], "900 K": [-0.71, -0.53, -0.35, -0.17]}, "conductivity_mass_in_electron_masses": {"300 K": [8.6, 8.6, 8.7, 9.3], "600 K": [18, 18, 18, 19], "900 K": [30, 30, 30, 31]}, "seebeck_mass_in_electron_masses": {"300 K": [11, 11, 11, 10], "600 K": [8.2, 8.2, 8.2, 7.9], "900 K": [7.3, 7.3, 7.3, 7.1]}, "highest_power_factor_over_relaxation_time_1e10_W_per_m_K2_s": {"300 K": 13, "600 K": 9.9, "900 K": 8.0}, "doping_at_that_power_factor_per_cm3": {"300 K": 1e+21, "600 K": 1e+21, "900 K": 1e+21}, "seebeck_coefficient_at_that_power_factor_microvolt_per_K": {"300 K": -207, "600 K": -259, "900 K": -297}, "gap_of_these_bands_eV": 3.99}, "structure": {"cell": {"a": 6.172, "b": 8.599, "c": 6.008}, "sites": [["Sr", "4c", 0.0479, 0.25, 0.4864], ["Ce", "4a", 0, 0, 0], ["O", "4c", 0.4542, 0.25, 0.6083], ["O", "8d", 0.2015, 0.5585, 0.7009]], "relaxed_in": "r²SCAN", "starting_structure": "a calculated one from the Materials Project"}, "ground_state": {"method": "r²SCAN", "program": "dft", "energy_above_hull_meV_per_atom": 21, "magnetic_order": "none"}, "notes_on_the_results": {"notes": ["The electrons are so heavy that they may hop rather than move in bands, which the calculation assumes.", "The bands are r²SCAN's, corrected by a fit to HSE06's own levels at 50 k-points. Near the edges the fit misses a point that is left out of it by about 10 meV, on average.", "The bands have a gap of 3.99 eV, against a gap of 2.39 eV in r²SCAN with spin–orbit coupling. HSE06 places f bands only roughly, so these results would be unreliable if the narrow f bands of Ce lay near a band edge, which this calculation doesn't tell.", "Within 0.3 eV of their bottom, the conduction bands have minima at Γ (one valley, shared by 3 bands), at the zone-boundary point k = (0.5, 0, 0.5) (one valley, 0.03 eV higher), at Γ (one valley, 0.08 eV higher), at the zone-boundary point k = (0.5, 0, 0.5) (one valley, shared by 2 bands, 0.11 eV higher) and further off at other points. Here k is in the reciprocal axes of the conventional cell. Near the conduction band's bottom the fit misses one of HSE06's own levels by 42 meV, so a valley there may be only the fit's, and the electrons' masses and coefficients may be well off. Valleys with a barrier of under 15 meV between them count as one.", "The electrons are so heavy that their band is probably the f band of Ce, so these values are unreliable.", "The highest power factor is sought among the dopings of 10¹⁷ to 10²¹ per cm³ that give the coefficient the carriers' own sign, and leave the Fermi level within 0.5 eV of the gap. At 300, 600 and 900 K it is still rising at one of those limits.", "The remaining notes are on the crystal's structure and ground state.", "Learned potentials relaxed some other structures of this formula and put them higher, and DFT didn't calculate them, so one may still be lower."]}, "run_times": {"this_property": ["r²SCAN+SOC single point with band energies, 4 runs (20 atoms, 36 k-points): from 10 s (bands at 10 k-points) to 54 s (bands at 32 k-points) on 16 vCPUs, summing to 1.9 min.", "Gaussian-process model of a hybrid's correction to the bands, 4 runs: 1 to 3 s each on 4 vCPUs, summing to 8 s.", "HSE06+SOC single point with band energies, 4 runs (20 atoms, 18 k-points, light settings): from 22 min (bands at 12 k-points) to 27 min (bands at 9 k-points) on 32 vCPUs (Intel Xeon), summing to 1.7 h.", "BoltzTraP2, band interpolation and Boltzmann transport (20 atoms, 46 bands, 61 irreducible k-points): 13 s on 4 vCPUs (Intel Xeon).", "BoltzTraP2, band interpolation and search for valleys (20 atoms, 46 bands, 61 irreducible k-points): 3 s on 4 vCPUs (Intel Xeon).", "Together these used 55 vCPU-hours."]}}